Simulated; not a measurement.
{"fragment": "CHCHC(CHC)CHC", "formula": "C7H4", "face": "Ni(111)", "about": "Part of a network of reactions for the thermal atomic layer deposition of Ni on itself. The slab was cut from the crystal at rev-vdW-DF2's lattice (a = 3.497 Å), and is 6.1 Å thick, with its lowest 50% of atoms held. It's a magnet in rev-vdW-DF2, with up to 0.7 μB on an atom, and the learned potentials that proposed its structures take no spin. In rev-vdW-DF2's tests of this slab with Cl, CO and an adatom, a finer k-mesh than the energies' moved an energy of adsorption by up to 0.01 eV (0.8%), a wider cell (where the site was the same) by 0.007 eV (0.4%), and more held layers by 0.01 eV (0.6%), where the percentages are of those energies' mean size. r²SCAN+rVV10 makes the clean slab a stronger magnet than rev-vdW-DF2 does (0.81 μB an atom against 0.65), and can stand apart on it: counted from CH₄ and H₂, it puts a C atom 0.48 eV higher, against at most 0.13 on the pure metals without spin.", "method": "Plane-wave PAW DFT. rev-vdW-DF2 made the structures and vibrations, from starts that learned potentials proposed, and r²SCAN+rVV10, optB88-vdW and RPBE are single points on those structures. optB88-vdW is close kin to rev-vdW-DF2, so their agreement shows little, and RPBE has no dispersion, so it binds large fragments too weakly. A star marks what is adsorbed. Each fragment is alone in its cell on a clean face, where a film that grows is crowded and rough. Energies are electronic, with no zero-point energy unless they say so. The slab is Ni64, with its lowest 32 atoms held, in a cell of 0.85 nm² by 22.5 Å, with a dipole correction. Its k-mesh is 2×2 shifted for structures and 3×3 shifted for energies, which are extrapolated from a Gaussian smearing of 0.2 eV. Each energy had a search for lower electronic states. rev-vdW-DF2's also tested for a magnet, and the other methods have spin only where it found one. Free molecules and solids were relaxed in rev-vdW-DF2 too, in cells and meshes of their own, and each method has one cutoff for them and the slab. Atoms count as bonded within 1.22 times the sum of their covalent radii plus 0.1 Å, and hollows of different stacking aren't told apart. Wavenumbers are with the slab held still, so by the reduced mass the stretch of a bond to one of its atoms is too low, by up to about half where that atom is much the lighter.", "search": "The learned potential PET-MAD relaxed 112 starts, which were made by docking it at random sites. It then tried 96 changes to the lowest. Another learned potential relaxed 144 more starts. DFT relaxed 5 of the proposed structures.", "known_errors": ["Against 9 binding energies of H, O and small molecules on Ru, Rh and Ir, derived from measurements, the mean absolute error was 0.33 eV (29% of the mean size) in rev-vdW-DF2, 0.49 (43%) in r²SCAN+rVV10, 0.33 (29%) in optB88-vdW and 0.29 (25%) in RPBE. In rev-vdW-DF2, all of them were too strong. RPBE's error is mostly that of NH₃ and two alkanes, which it binds too weakly or not at all. In rev-vdW-DF2, 7 differences between them of over 0.2 eV (0.61 on average) were 25% off, and 100% had the right sign. So rev-vdW-DF2 missed our pass mark (0.2 eV and 25%, with differences under 50% off and 85% right in sign). Trends between faces are barely tested. No measured case had a halogen, a precursor or a large ligand, or was on Mo or a compound.", "A random 75 early fragments were searched again, about three times as hard and from another seed. In rev-vdW-DF2 that found a state over 0.1 eV lower (3% of a mean formation energy) in 6 of them, by at most 0.8 eV. The larger ones among them had had about 50 to 65 starts on PET-MAD, where later ones have 112."], "first_starts_that_became_something_else_on_PET-MAD": {"cyclo[C(CHC)CHCCHCH]*": 17, "CHCHC(CCH)CHC*": 3, "CHCC(CHC)CHC* + H*": 1, "cyclo[C(CCH)CHCCHCH]*": 1, "others": 4}, "formation_energy_eV": {"reaction": "7 CH4(g) → CHCHC(CHC)CHC* + 12 H2(g)", "rev-vdW-DF2": 8.04, "r²SCAN+rVV10": 9.0, "optB88-vdW": 8.25, "RPBE": 10.81, "range": "2.77 eV, 31% of their mean size (0.96 eV without RPBE)", "signs": "agree"}, "in_rev-vdW-DF2": {"bonded": "C to 3 Ni (×3); C to 1 Ni (×4)", "bonds_to_the_slab_Å": {"C1–Ni(s)": [1.84, 1.86, 1.92], "C2–Ni(s)": [2.09], "C4–Ni(s)": [2.33], "C5–Ni(s)": [2.0], "C7–Ni(s)": [1.81, 1.85, 1.95], "C8–Ni(s)": [2.02], "C10–Ni(s)": [1.92, 2.02, 2.06]}, "own_bonds_Å": {"C1–C2": 1.41, "C2–C4": 1.47, "C4–C5": 1.45, "C5–C7": 1.42, "C4–C8": 1.46, "C8–C10": 1.43}, "bader_charge_e": -1.26, "bader_charges_e": {"C1": -0.43, "C2": -0.09, "C4": -0.05, "C5": -0.08, "C7": -0.4, "C8": -0.09, "C10": -0.36}, "work_function_eV": {"clean": 5.33, "with_it": 4.51}, "d_band_centre_of_the_bonded_atoms_when_clean_eV": -1.46, "moment_of_the_cell_μB": {"clean": 41.45, "with_it": 37.92}, "largest_move_of_a_slab_atom_Å": 0.3, "wavenumbers_cm-1": "185 233 290 304 375 412 415 434 465 491 500 518 568 603 664 697 760 775 816 844 1029 1098 1148 1161 1170 1250 1283 1321 1358 2726 3009 3018 3037", "poses_and_their_eV_above_it_on_the_structures_mesh": [["C to 3 Ni (×3); C to 1 Ni (×4)", 0.0], ["C to 3 Ni (×3); C to 1 Ni (×3)", 0.03], ["C to 3 Ni (×3); C to 1 Ni (×4)", 0.09], ["C to 3 Ni (×3); C to 1 Ni (×3)", 0.16], ["C to 3 Ni (×3); C to 1 Ni (×4)", 0.21]], "structure_Å": "C1 0.00 0.00 1.27; C2 0.92 0.70 2.08; H3 1.64 0.16 2.72; C4 0.99 2.17 2.01; C5 -0.21 2.98 1.97; H6 -1.11 2.61 2.46; C7 -0.16 4.20 1.25; C8 2.29 2.84 2.04; H9 3.06 2.36 2.66; C10 2.50 4.14 1.50; H11 3.31 4.74 2.00; Ni(s) -1.27 0.61 0.07; Ni(s) 0.00 -1.50 0.16; Ni(s) 1.34 0.61 0.03; Ni(s) -0.03 2.73 -0.01; Ni(s) -1.27 4.98 0.06; Ni(s) 1.24 4.95 0.30; Ni(s) 2.58 2.74 0.05; Ni(s) 3.75 4.93 0.06"}, "run_times": ["a search for a fragment's poses with the learned potential PET-MAD (75 atoms): 812 s on 16 vCPUs (Intel Xeon).", "relaxations with a learned potential, and not DFT (75 atoms): 21 s on one shared H100.", "rev-vdW-DF2 relaxation of a slab, 6 runs (64 to 75 atoms): 78 to 269 s each on 16 vCPUs (AMD EPYC, Intel Xeon).", "rev-vdW-DF2 single point on a slab, with a search for lower electronic states, 4 runs (64 to 75 atoms): 145 to 170 s each on 16 vCPUs (AMD EPYC, Intel Xeon).", "r²SCAN+rVV10 single point on a slab, with a search for lower electronic states, 2 runs (64 to 75 atoms): 416 to 550 s each on 16 vCPUs (AMD EPYC, Intel Xeon).", "optB88-vdW single point on a slab, with a search for lower electronic states, 2 runs (64 to 75 atoms): 158 to 200 s each on 16 vCPUs (AMD EPYC, Intel Xeon).", "RPBE single point on a slab, with a search for lower electronic states, 2 runs (64 to 75 atoms): 228 to 316 s each on 16 vCPUs (AMD EPYC, Intel Xeon).", "rev-vdW-DF2 force constants of an adsorbate by finite differences in the DFT code, 2 runs (75 atoms): 1,481 to 1,866 s each on 16 vCPUs (Intel Xeon)."]}